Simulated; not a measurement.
{"formula": "Ti2GeC", "space_group": "P6_3/mmc", "property": "sound speeds, the Debye temperature, and rough estimates of the thermal conductivity", "method": {"name": "Christoffel's equation for sound, starting from the crystal as relaxed in MS2", "program": "VASP 6.6.1", "run_in": "MS2", "by_quantity": ["Debye temperature, longitudinal speed of sound, transverse speed of sound: MS2, from the elastic constants"], "in_general": "The elastic constants, from strained cells in the ground state's own method, give the speeds and the Debye temperature. Cahill's model gives the conductivity of a glass, and Slack's formula a rough one for the crystal, with no scattering calculated and the anharmonicity guessed from Poisson's ratio. In our test on 51 measured crystals, with r²SCAN's elastic constants, Slack's was typically off by a factor of 2.6, either way. The ground state's own program gives the stresses. Our own scripts fit the elastic constants to them, and apply the published formulas."}, "structure": {"cell": {"a": 3.069, "c": 12.882}, "sites": [["Ti", "4f", "1/3", "2/3", 0.5898], ["Ge", "2c", "1/3", "2/3", 0.25], ["C", "2a", 0, 0, 0]], "relaxed_in": "MS2", "starting_structure": "a calculated one from the Materials Project"}, "values": {"longitudinal_sound_speed_of_a_polycrystal_in_km/s": 7.59, "shear_sound_speed_of_a_polycrystal_in_km/s": 4.56, "Debye_mean_of_the_sound_speeds_in_km/s": 5.04, "highest_sound_speed_in_any_direction_in_km/s": 7.74, "lowest_sound_speed_in_any_direction_in_km/s": 4.3, "acoustic_impedance_of_a_polycrystal_in_MRayl": 43.3, "Debye_temperature_from_the_elastic_constants_in_K": 636, "least_lattice_thermal_conductivity_at_300_K_by_Cahill's_model_in_W/(m_K)": 1.31, "lattice_thermal_conductivity_at_300_K_by_Slack's_formula_in_W/(m_K)": null}, "notes_on_the_results": {"notes": ["Sound, from the elastic constants by VASP's MS2: in a polycrystal 7.59 km/s lengthwise and 4.56 in shear, from a bulk modulus of 170 GPa, a shear modulus of 119 GPa and a density of 5.70 g/cm³. Its acoustic impedance is 43.3 MRayl.", "The three waves' speeds in km/s are 7.42, 4.79 and 4.51 along a; 7.47, 4.79 and 4.79 along c. Over all directions they range from 4.30 to 7.74.", "Debye temperature: 636 K, from a mean speed of 5.04 km/s, which is over the single crystal's directions and weights the slowest waves most.", "Cahill's model gives 1.31 W/(m K) at 300 K for the conductivity that its lattice would have as a glass, which is roughly the least that it could have.", "In MS2 it is a metal, whose electrons carry and scatter heat, so Slack's estimate is left out."]}, "run_times": {"this_calculation": ["The learned potential PET-OMat, finite-difference Hessian to precondition DFT's relaxation, 4 runs (8 atoms): 8 to 14 s each on 4 vCPUs (AMD EPYC), summing to 43 s.", "VASP, MS2 relaxation in a fixed cell for the elastic constants, 2 runs (8 atoms, 2,904 k-points, 3 steps): 12 to 15 min each on 16 vCPUs.", "VASP, MS2 relaxation in a fixed cell for the elastic constants, 2 runs (8 atoms, 2,904 k-points): 50 min (3 steps) and 91 min (4 steps) on 32 vCPUs (AMD EPYC).", "Together these used 83 vCPU-hours."]}}